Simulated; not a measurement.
{"formula": "Sr3YCo2O8", "space_group": "Pm", "property": "plasma frequency and Fermi velocity", "method": {"name": "r²SCAN+U (U = 2.3 eV on Co)", "program": "The DFT code and BoltzTraP2 26.3.1", "known_error": "In our tests on 28 metals, its plasma frequencies missed the measured ones by 13% in the median and were mostly too high, most of all in the magnets Fe and FeSn, at 1.7 and 2.6 times the measured."}, "notes": ["BoltzTraP2 interpolated the bands from 913 irreducible k-points. The sums over the Fermi surface are at 300 K, without spin–orbit coupling. The plasma frequency is Drude's, unscreened. All electrons are taken to have one mean free path λ, which isn't calculated. Correlations that make electrons heavier are left out.", "These figures depend on the U, and this method can leave a real Mott insulator metallic.", "These are the figures of the magnetic order that is given, and can change much with that order.", "The remaining notes are on the crystal's structure and ground state.", "r²SCAN+U can choose the wrong magnetic order, or give one to a crystal that really has none.", "With a U, an order of the d orbitals can distort a crystal far more than it really does."], "caution": "The crystal's structure or ground state is in some doubt; see the notes after the results.", "structure": {"cell": {"a": 5.386, "b": 5.372, "c": 6.627, "beta": 113.9}, "sites": [["Sr", "1a", 0, 0, 0], ["Sr", "1a", 0.2822, 0, 0.5716], ["Sr", "1b", 0.4915, 0.5, 0.9934], ["Y", "1b", 0.7935, 0.5, 0.5502], ["Co", "1a", 0.6388, 0, 0.2837], ["Co", "1b", 0.1378, 0.5, 0.2799], ["O", "1a", 0.4758, 0, 0.9717], ["O", "1a", 0.8072, 0, 0.601], ["O", "1b", 0.2627, 0.5, 0.5971], ["O", "1b", 0.9675, 0.5, 0.9298], ["O", "2c", 0.4087, 0.2607, 0.3044], ["O", "2c", 0.8847, 0.2572, 0.2849]], "relaxed_in": "r²SCAN+U (U = 2.3 eV on Co)", "starting_structure": "a calculated one from the Materials Project"}, "values": {"plasma_frequency_eV": 2.43, "rms_fermi_velocity_1e5_m_per_s": 7.11, "resistivity_times_mean_free_path_1e-16_ohm_m2": 61.5, "lowest_plasma_frequency_eV": 0.48, "highest_plasma_frequency_eV": 3.04, "resistivity_times_mean_free_path_along_best_axis_1e-16_ohm_m2": 40.1, "resistivity_times_mean_free_path_along_worst_axis_1e-16_ohm_m2": 689, "spin_polarisation_of_current_percent": 100}, "ground_state": {"method": "r²SCAN+U", "program": "dft", "energy_above_hull_meV_per_atom": 39, "magnetic_order": "ferromagnetic", "kind_of_order_is_decided_in_this_method": false}, "notes_on_the_results": {"notes": ["The plasma frequency is 3.04 eV along a, 2.88 along b and 0.48 normal to the ab plane, with a root mean square of 2.43.", "The resistivity times λ is 40.1 × 10⁻¹⁶ Ω m² along a, 44.6 along b and 689 normal to the ab plane, with a harmonic mean of 61.5.", "The mean plasma frequency is 2.43 eV for the majority spin and 0.00 eV for the minority spin, which add in squares. In these sums the two spins have 0.06 and 0.00 states per eV and atom. With one relaxation time, the current's spin polarisation is 100%, in favour of the majority spin.", "The remaining notes are on the crystal's structure and ground state.", "The crystal's relaxation began in space group Amm2 with 14 atoms in the primitive cell, and didn't keep that symmetry.", "Another structure of this formula, one from the Materials Project in space group P1, lies 8 meV per atom below the crystal.", "The magnetic order is undecided, since the lowest states are too close to rank with confidence.", "The crystal comes out as a metal with its U, which suits insulators: a U favours moments, and an order of charges or orbitals that would open a gap can be missed."]}, "run_times": {"this_property": ["r²SCAN+U single point with band energies, 6 runs (14 atoms, 480 k-points, spin-polarised): from 52 s (bands at 457 k-points) to 1.8 min (bands at 320 k-points) on 16 vCPUs, summing to 7.5 min.", "BoltzTraP2, band interpolation and Boltzmann transport, 3 runs (14 atoms, 4 bands): from 4 s (126 irreducible k-points) to 5 s (913 irreducible k-points) on 4 vCPUs (AMD EPYC), summing to 13 s.", "Together these used 2.0 vCPU-hours."]}}